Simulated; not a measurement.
{"formula": "CsYZnO3", "space_group": "Cmcm", "property": "electric field gradients and quadrupole couplings", "method": {"name": "r²SCAN", "program": "dft", "known_error": "In our tests on 74 crystals, 83 quadrupole couplings of various elements lay typically 10% from the measured ones, and within 25% four times in five, though small ones can be far off."}, "notes": ["The gradients are for atoms at rest. Vzz is the tensor's principal value of largest size. A coupling is the size of eQVzz/h, for the isotope's tabulated quadrupole moment Q (Stone, IAEA, INDC(NDS)-0833, 2021). A site's number counts its element's sites in the structure's order.", "The remaining notes are on the crystal's structure and ground state.", "The gap in r²SCAN is typically 20 to 30% too narrow, by our tests."], "structure": {"cell": {"a": 3.563, "b": 13.382, "c": 9.116}, "sites": [["Cs", "4c", 0, 0.2754, 0.25], ["Y", "4a", 0, 0, 0], ["Zn", "4c", 0, 0.5529, 0.25], ["O", "4c", 0, 0.9709, 0.25], ["O", "8f", 0, 0.3975, 0.5546]], "relaxed_in": "r²SCAN", "starting_structure": "a calculated one, made by putting other elements into a structure from the Materials Project or the Crystallography Open Database and relaxing it with the learned potential PET-OMat"}, "values": {"sites": {"Cs": {"Vzz_1e21_V_per_m2": 10.3, "asymmetry": 0.12, "isotope": "133Cs", "quadrupole_coupling_size_MHz": 0.855, "highest_NQR_line_MHz": 0.183}, "Y": {"Vzz_1e21_V_per_m2": 8.99, "asymmetry": 0.59}, "Zn": {"Vzz_1e21_V_per_m2": -10.1, "asymmetry": 0.47, "Vzz_axis": "along c", "isotope": "67Zn", "quadrupole_coupling_size_MHz": 29.8, "highest_NQR_line_MHz": 8.6}, "O1": {"Vzz_1e21_V_per_m2": 4.73, "asymmetry": 0.71, "isotope": "17O", "quadrupole_coupling_size_MHz": 2.93, "highest_NQR_line_MHz": 0.813}, "O2": {"Vzz_1e21_V_per_m2": 6.11, "asymmetry": 0.05, "isotope": "17O", "quadrupole_coupling_size_MHz": 3.78, "highest_NQR_line_MHz": 1.13}}}, "ground_state": {"method": "r²SCAN", "program": "dft", "energy_above_hull_meV_per_atom": 22, "magnetic_order": "none"}, "run_times": {"this_property": ["r²SCAN single point with electric field gradients (12 atoms, 180 k-points): 22 s on 4 vCPUs (Intel Xeon)."]}}